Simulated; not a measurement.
{"formula": "HoMgSn", "space_group": "I4/mmm", "property": "surface energy and work function", "of": {"face": "(1 0 1)", "termination": "half a plane of Mg, with Ho at 0.70 Å beneath it as cut"}, "method": {"name": "r²SCAN on a slab", "program": "our DFT code", "known_error": "In our r²SCAN tests, work functions were 0.2 eV too low on average and up to 0.7 (37 faces of 16 crystals), and five elements' mean surface energies within 21% of measurement; compounds' are untested."}, "notes": ["The surface stress is rough: in our test on one face of a metal, it went from 0.8 to 1.9 N/m with the mesh and the thickness.", "The cut leaves half of one plane on each side, and a face that ends in a whole plane can have very different values.", "The cut breaks 11.2 Ho–Mg (3.42 Å), 11.2 Ho–Sn (3.12 Å), 5.6 Mg–Mg (3.09 Å) and 5.6 Mg–Sn (3.07 Å) bonds per nm², for the two new faces together.", "The slab is bare and stoichiometric. A learned potential (PET-OMat) chose its cut and starting positions, from which r²SCAN relaxed it. A reconstruction may have been missed, and no other thickness was tried.", "The values leave out spin–orbit coupling.", "The remaining notes are on the crystal's structure and ground state.", "Ho is calculated as trivalent, with its 4f electrons held in the core, so their moment and levels are left out. Its PAW file is pslibrary's, regenerated with an added f projector that was set by agreement with VASP.", "The ground state's values with spin–orbit coupling are our DFT code's without it, plus the changes that VASP finds in r²SCAN, since our DFT code can't add it with our PAW files that hold 4f electrons in the core."], "caution": "The crystal's structure or ground state is in some doubt; see the notes after the results.", "structure": {"cell": {"a": 4.368, "c": 15.801}, "sites": [["Ho", "4e", 0, 0, 0.1664], ["Mg", "4c", 0, 0.5, 0], ["Sn", "4e", 0, 0, 0.3633]], "relaxed_in": "r²SCAN", "starting_structure": "a calculated one from the Materials Project", "slab": {"atoms": 48, "thickness_A": 16.8, "surface_cell": {"a": 4.37, "b": 16.39, "gamma": 90.0}}}, "values": {"surface_energy_J_per_m2": 1.35, "work_function_eV": 3.35, "tensile_surface_stress_averaged_over_directions_N_per_m": 0.3, "outer_atoms_move_out_from_slab_middle_A": {"Mg": 0.0}}, "ground_state": {"method": "r²SCAN", "program": "our DFT code", "energy_above_hull_meV_per_atom": 0, "magnetic_order_without_4f_moments": "none"}, "notes_on_the_results": {"notes": ["Another cut of this face gives 1.35 J/m², as the mean of its two sides.", "The remaining notes are on the crystal's structure and ground state.", "Learned potentials relaxed some other structures of this formula and put them higher, and DFT didn't calculate them, so one may still be lower."]}, "run_times": {"this_property": ["The learned potential PET-OMat, first guess at the structure, which DFT may not use (6 atoms): 11 s on 4 vCPUs (AMD EPYC).", "The learned potential PET-OMat, screening and relaxations of candidate slabs, 3 runs (at most 112 atoms): from 35 s (1 face) to 2.7 min (12 faces) on 16 vCPUs, summing to 4.0 min.", "Our DFT code, r²SCAN relaxation in a fixed cell, 5 runs (cell with vacuum): from 9 s (12 atoms, 81 k-points, 4 steps) to 93 s (48 atoms, 27 k-points, 5 steps) on 16 vCPUs, summing to 5.2 min.", "Our DFT code, r²SCAN single point, 4 runs: from 35 s (12 atoms, 169 k-points, cell with vacuum) to 93 s (6 atoms, 1,456 k-points) on 4 vCPUs (AMD EPYC), summing to 4.1 min.", "Our DFT code, r²SCAN single point, 6 runs: from 28 s (12 atoms, 832 k-points) to 2.9 min (60 atoms, 36 k-points, cell with vacuum) on 16 vCPUs (AMD EPYC), summing to 7.5 min.", "Together these used 4.7 vCPU-hours.", "These runs were for 5 cuts of its faces together."]}}